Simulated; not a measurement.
{"formula": "Sr2ScAu4Ga3", "space_group": "P-4m2", "property": "relaxed structure and formation energy", "method": {"name": "r²SCAN", "program": "our DFT code", "known_error": "On alloys and other crystals with few anions or none in our tests, it missed measured formation enthalpies by 0.05 eV per atom and volumes by 1.5% on average. Its competing phases and elements may have used any of our builds. Put on one zero, their energies agreed within 0.13 meV per atom in nine of ten, but about one magnetic run in fifty ended in another state."}, "notes": ["A learned potential took the relaxation's first steps, and DFT finished it. No distortion of lower symmetry was looked for, except any that an order of spins or orbitals brings, so the crystal may be unstable against one.", "The values with spin–orbit coupling rest on a further run, with no atom moved. All the others leave it out. In our tests on six compounds, our DFT code and VASP differed by 0.01 eV per atom on average in the coupling's effect on the formation energy.", "The hull is built from a list of measured and predicted phases of these elements, in the same method. Most of those were relaxed by a learned potential and then loosely by DFT, which in a few left the potential's cell as it was.", "In our tests the cohesive energies of 22 transition metals missed by 0.4 eV per atom on average, and a compound carries its elements' errors in proportion.", "The states at the Fermi level are averaged over about 0.1 eV.", "A label such as Au1 counts that element's sites, in the structure's order.", "Our list of phases has no other structure of this formula, so none was compared."], "structure": {"cell": {"a": 4.482, "c": 11.006}, "sites": [["Sr", "2g", 0, 0.5, 0.2656], ["Sc", "1a", 0, 0, 0], ["Au", "1c", 0.5, 0.5, 0.5], ["Au", "1d", 0, 0, 0.5], ["Au", "2g", 0, 0.5, 0.8547], ["Ga", "1b", 0.5, 0.5, 0], ["Ga", "2g", 0, 0.5, 0.6229]], "relaxed_in": "r²SCAN", "before_relaxation": {"source": "a calculated one from the Alexandria database", "space_group": "P-4m2", "cell": {"a": 4.515, "c": 11.167}, "sites": [["Sr", "2g", 0, 0.5, 0.2664], ["Sc", "1a", 0, 0, 0], ["Au", "1c", 0.5, 0.5, 0.5], ["Au", "1d", 0, 0, 0.5], ["Au", "2g", 0, 0.5, 0.8542], ["Ga", "1b", 0.5, 0.5, 0], ["Ga", "2g", 0, 0.5, 0.6228]]}}, "values": {"formation_energy_eV_per_atom": -0.672, "energy_above_hull_meV_per_atom": 93, "cohesive_energy_eV_per_atom": 3.65, "band_gap_eV": 0.0, "states_at_fermi_level_per_eV_per_atom": 0.45, "unenhanced_sommerfeld_coefficient_mJ_per_K2_per_mol_of_atoms": 1.06, "density_g_per_cm3": 9.14, "volume_Å3_per_atom": 22.11, "magnetic_order": "none", "formation_energy_with_spin_orbit_eV_per_atom": -0.692, "band_gap_with_spin_orbit_eV": 0.0, "states_at_fermi_level_with_spin_orbit_per_eV_per_atom": 0.46, "dimensions_of_bonding": 3, "is_polar": false, "nearest_neighbours_Å": {"Au–Ga": 2.55, "Sc–Au": 2.75, "Sr–Ga": 3.4}, "neighbours": {"Sr": "6 Ga (4 at 3.40 and 2 at 3.68 Å), 8 Au (4 at 3.42 and 4 at 3.43 Å) and 2 Sc at 3.68 Å", "Sc": "4 Au at 2.75 Å, 4 Ga at 3.17 Å and 4 Sr at 3.68 Å [distorted cuboctahedron]", "Au1 and Au2": "4 Ga at 2.62 Å, 4 Au at 3.17 Å and 4 Sr at 3.42 Å [distorted cuboctahedron]", "Au3": "3 Ga (1 at 2.55 and 2 at 2.75 Å), 2 Sc at 2.75 Å and 4 Sr at 3.43 Å", "Ga1": "4 Au at 2.75 Å, 4 Sc at 3.17 Å and 4 Sr at 3.68 Å [distorted cuboctahedron]", "Ga2": "5 Au (1 at 2.55 and 4 at 2.62 Å) and 4 Sr at 3.40 Å"}, "lowest_mixture_of_other_formulas": [{"formula": "SrScAu2Ga2", "space_group": "P-3m1", "share_of_atoms": 0.6, "formation_energy_eV_per_atom": -0.809, "structure_is_from": "Alexandria"}, {"formula": "SrAu2Ga2", "space_group": "P4/nmm", "share_of_atoms": 0.25, "formation_energy_eV_per_atom": -0.64, "structure_is_from": "the Materials Project"}, {"formula": "SrAu2", "space_group": "Imma", "share_of_atoms": 0.15, "formation_energy_eV_per_atom": -0.793, "structure_is_from": "the Materials Project"}], "energy_above_that_mixture_meV_per_atom": 93}, "notes_on_the_results": {"notes": ["The formation energy is relative to fcc Sr (ferromagnetic in r²SCAN, unlike the real metal; the moments lower that metal by about 8 meV per Sr atom), hcp Sc (ferromagnetic in r²SCAN, unlike the real metal; the moments lower that metal by about 40 meV per Sc atom), fcc Au and α-Ga.", "No lower state came from starting with parallel or opposed spins."]}, "run_times": {"relaxation_and_ground_state": ["The learned potential PET-MAD, first guess at the structure, which DFT may not use (10 atoms): 12 s on 4 vCPUs (Intel Xeon).", "Our DFT code, r²SCAN single point, 8 runs: from 18 s (10 atoms, 144 k-points, light settings) to 1.9 min (20 atoms, 72 k-points, spin-polarised, light settings) on 4 vCPUs (Intel Xeon), summing to 7.1 min.", "Our DFT code, r²SCAN single point (20 atoms, 72 k-points, spin-polarised, light settings): 39 s on 16 vCPUs (Intel Xeon).", "Our DFT code, r²SCAN relaxation (10 atoms, 196 k-points, 5 steps): 22 s on 16 vCPUs (Intel Xeon).", "Our DFT code, r²SCAN single point with band energies (10 atoms, 196 k-points, bands at 121 k-points): 38 s on 16 vCPUs (Intel Xeon).", "Our DFT code, r²SCAN single point with density of states (10 atoms, 147 k-points, 1,176-point k-mesh for the density of states): 19 s on 16 vCPUs (Intel Xeon).", "Our DFT code, r²SCAN+SOC single point with density of states (10 atoms, 147 k-points, 1,176-point k-mesh for the density of states): 69 s on 16 vCPUs (Intel Xeon).", "Together these used 79 vCPU-minutes."]}}